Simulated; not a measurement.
{"formula": "Er5Pt3", "space_group": "P6_3/mcm", "property": "relaxed structure and formation energy", "method": {"name": "r²SCAN", "program": "our DFT code", "known_error": "On compounds of trivalent lanthanides with 4f in the core in our tests, it missed measured volumes by 1.5% and five formation enthalpies by 0.1 eV per atom on average. Its competing phases and elements may have used any of our builds. Put on one zero, their energies agreed within 0.13 meV per atom in nine of ten, but about one magnetic run in fifty ended in another state."}, "notes": ["A learned potential took the relaxation's first steps, and DFT finished it. No distortion of lower symmetry was looked for, except any that an order of spins or orbitals brings, so the crystal may be unstable against one.", "The values with spin–orbit coupling rest on a further run, with no atom moved. All the others leave it out. In our tests on six compounds, our DFT code and VASP differed by 0.01 eV per atom on average in the coupling's effect on the formation energy. The coupling's change in the states at the Fermi level is from a coarse mesh of k-points, which in our tests left it up to 0.06 per eV per atom off.", "The hull is built from a list of measured and predicted phases of these elements, in the same method. Most of those were relaxed by a learned potential and then loosely by DFT, which in a few left the potential's cell as it was.", "The states at the Fermi level are averaged over about 0.1 eV.", "A label such as Er1 counts that element's sites, in the structure's order.", "A real form can lie above another if it is made at high pressure or temperature. DFT can also misrank two forms, as r²SCAN puts rutile above anatase, and hcp Co above bcc.", "Er is calculated as trivalent, with its 4f electrons held in the core, so their moment and levels are left out. Its PAW file is pslibrary's, regenerated with an added f projector that was set by agreement with VASP.", "Its values with spin–orbit coupling are our DFT code's without it, plus the changes that VASP finds in r²SCAN, since our DFT code can't add it with our PAW files that hold 4f electrons in the core."], "structure": {"cell": {"a": 8.333, "c": 6.052}, "sites": [["Er", "4d", "1/3", "2/3", 0], ["Er", "6g", 0.2462, 0, 0.25], ["Pt", "6g", 0.6049, 0, 0.25]], "relaxed_in": "r²SCAN", "before_relaxation": {"source": "a calculated one from the Materials Project", "space_group": "P6_3/mcm", "cell": {"a": 8.351, "c": 6.114}, "sites": [["Er", "4d", "1/3", "2/3", 0], ["Er", "6g", 0.2464, 0, 0.25], ["Pt", "6g", 0.607, 0, 0.25]]}}, "values": {"formation_energy_eV_per_atom": -1.128, "energy_above_hull_meV_per_atom": 33, "band_gap_eV": 0.0, "states_at_fermi_level_per_eV_per_atom": 0.81, "unenhanced_sommerfeld_coefficient_mJ_per_K2_per_mol_of_atoms": 1.91, "density_g_per_cm3": 12.97, "volume_Å3_per_atom": 22.75, "magnetic_order_without_4f_moments": "none", "formation_energy_with_spin_orbit_eV_per_atom": -1.118, "band_gap_with_spin_orbit_eV": 0.0, "states_at_fermi_level_with_spin_orbit_per_eV_per_atom": 0.79, "dimensions_of_bonding": 3, "is_polar": false, "nearest_neighbours_Å": {"Er–Pt": 2.88}, "neighbours": {"Er1": "6 Pt at 2.97 Å and 8 Er (2 at 3.03 and 6 at 3.54 Å)", "Er2": "5 Pt (2 at 2.88, 1 at 2.99 and 2 at 3.27 Å) and 10 Er (4 at 3.54, 2 at 3.55 and 4 at 3.66 Å)", "Pt": "9 Er at 2.88 to 3.27 Å"}, "shortest_distances_of_other_pairs_Å": {"Pt–Pt": 3.5}, "lowest_mixture_of_other_formulas": [{"formula": "Er2Pt", "space_group": "Pnma", "share_of_atoms": 0.75, "formation_energy_eV_per_atom": -1.073, "structure_is_from": "the Materials Project"}, {"formula": "ErPt", "space_group": "Pnma", "share_of_atoms": 0.25, "formation_energy_eV_per_atom": -1.426, "structure_is_from": "the Materials Project"}], "energy_above_that_mixture_meV_per_atom": 33}, "notes_on_the_results": {"notes": ["The formation energy is relative to hcp Er (with weak ferromagnetic 5d moments in r²SCAN; another order or stacking of that metal may lie slightly lower) and fcc Pt.", "Another structure of this formula, one from Alexandria in space group P4/ncc, lies 33 meV per atom below the crystal. That structure has a formation energy of −1.161 eV per atom and 23.5 Å³ per atom, and is listed with 32 atoms in its primitive cell. On its own mesh of k-points, that structure's gap is zero in r²SCAN.", "The relaxed crystal is itself among the listed phases, one from the Materials Project, and the Materials Project or the COD lists a sample in its space group.", "Formation energies here have false steps from one lanthanide to the next. The energy above the hull mostly cancels these steps. These calculations overstate the lanthanides' contraction.", "No lower state came from starting with parallel or opposed spins.", "In r²SCAN the crystal came out without moments, but a metal with much Er can have a lower state with weak 5d moments, as the element has. Its formation energy, and any height above the hull, would then be slightly too high."]}, "run_times": {"relaxation_and_ground_state": ["The learned potential PET-OMat, first guess at the structure, which DFT may not use (16 atoms): 8 s on 4 vCPUs (AMD EPYC).", "Our DFT code, r²SCAN single point, 11 runs (16 atoms): from 15 s (150 k-points, light settings) to 30 s (150 k-points, spin-polarised, light settings) on 4 vCPUs (AMD EPYC), summing to 4.6 min.", "Our DFT code, r²SCAN single point, 8 runs (spin-polarised, light settings): from 11 s (16 atoms, 150 k-points) to 96 s (32 atoms, 108 k-points) on 16 vCPUs (AMD EPYC), summing to 4.0 min.", "Our DFT code, r²SCAN relaxation (16 atoms, 150 k-points, 4 steps): 14 s on 16 vCPUs (AMD EPYC).", "Our DFT code, r²SCAN single point with band energies (16 atoms, 175 k-points, bands at 78 k-points): 15 s on 16 vCPUs (AMD EPYC)."]}}